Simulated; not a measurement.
{"formula": "KOsTeO6", "space_group": "P312", "property": "electric field gradients and quadrupole couplings", "method": {"name": "r²SCAN", "program": "dft", "known_error": "These runs use the DFT code's usual PAW data, as the ground state did."}, "notes": ["The gradients are for atoms at rest. Vzz is the tensor's principal value of largest size. A coupling is the size of eQVzz/h, for the isotope's tabulated quadrupole moment Q (Stone, IAEA, INDC(NDS)-0833, 2021).", "Spin–orbit coupling is left out, which can move the gradients at and beside Os and Te. In our tests it moved some heavy elements' by next to nothing, and Bi's in Bi₂Se₃ by over half.", "We haven't compared a gradient at Os with measurement, so the known error doesn't cover it.", "The gradients are those of the magnetic state, whose order, uneven filling of the orbitals or slight distortion can give a site a gradient or an asymmetry that the structure's symmetry forbids. Where it makes a site's atoms differ, the largest is given. An NQR line leaves out the hyperfine field of that order, which would split it.", "The gradient at Os depends on how its open d shell is filled, which spin–orbit coupling, left out here, can change. In our tests on four salts of Fe with nearly degenerate d orbitals, the splittings were mostly 1.6 to 3 times too large.", "The remaining notes are on the crystal's structure and ground state.", "The magnetic orders were compared without spin–orbit coupling, which is strong on Os, and can change which is lowest.", "r²SCAN can choose the wrong magnetic order, or give one to a crystal that really has none."], "caution": "The crystal's structure or ground state is in some doubt; see the notes after the results.", "values": {"sites": {"K": {"Vzz_1e21_V_per_m2": -2.24, "asymmetry": 0.02, "isotope": "39K", "quadrupole_coupling_size_MHz": 3.26, "highest_NQR_line_MHz": 1.63}, "Os": {"Vzz_1e21_V_per_m2": 8.85, "asymmetry": 0.13, "Vzz_axis": "along c", "isotope": "189Os", "quadrupole_coupling_size_MHz": 184, "highest_NQR_line_MHz": 92.3}, "Te": {"Vzz_1e21_V_per_m2": 6.12, "asymmetry": 0.23}, "O": {"Vzz_1e21_V_per_m2": 9.23, "asymmetry": 0.79, "isotope": "17O", "quadrupole_coupling_size_MHz": 5.71, "highest_NQR_line_MHz": 1.56}}}, "structure": {"cell": {"a": 5.223, "c": 5.964}, "sites": [["K", "1a", 0, 0, 0], ["Os", "1d", "1/3", "2/3", 0.5], ["Te", "1f", "2/3", "1/3", 0.5], ["O", "6l", -0.0014, 0.3759, 0.6796]], "relaxed_in": "r²SCAN", "starting_structure": "a calculated one from the Alexandria database"}, "ground_state": {"method": "r²SCAN", "program": "dft", "energy_above_hull_meV_per_atom": 3, "magnetic_order": "antiferromagnetic"}, "notes_on_the_results": {"notes": ["By Löwdin's projections in the DFT code, Os's d orbitals hold 5.68 electrons, and dxy + dx²−y² − (dxz + dyz)/2 − dz² is +0.01, with z along the axis of Vzz. These counts move charge from anions to cations, so they compare only between sites with like neighbours, and to about 0.03 electron. A positive imbalance makes Vzz more positive, but uneven p orbitals, which aren't counted, often outweigh it.", "The remaining notes are on the crystal's structure and ground state.", "A non-collinear magnetic order, of which none was calculated, is likely to be lower.", "Without a U, the gap in r²SCAN of a compound with moments on an open d shell can be several times too narrow."]}, "run_times": {"this_property": ["r²SCAN single point with electric field gradients (18 atoms, 147 k-points, spin-polarised): 60 s on 4 vCPUs (Intel Xeon).", "r²SCAN single point (18 atoms, 147 k-points, spin-polarised): 18 s on 16 vCPUs (AMD EPYC).", "Together these used 8.8 vCPU-minutes."]}}